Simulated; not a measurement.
{"formula": "Cs2B2S3O13", "space_group": "P2_1/c", "property": "effective masses", "method": {"name": "r²SCAN without spin–orbit coupling or phonons, as the bare bands' conductivity masses, averaged over each edge's carriers at 300 K", "program": "The DFT code and BoltzTraP2 26.3.1", "known_error": "We have no test on bands as narrow as its holes', whose masses depend strongly on the functional, and whose real carriers often hop as small polarons, while in our tests the electrons' masses of 12 semiconductors were 8% off HSE06's."}, "notes": ["A carrier's mass is the harmonic mean over directions.", "The distance to the next band is the least at one k-point, among the states within 0.1 eV of the edge.", "A density-of-states mass gives the effective density of states at 300 K, and can lie under the conductivity mass where a band isn't parabolic.", "Values are capped at 50 mₑ. A heavier mass is only rough, and the interpolation's noise can make it far too light.", "Coordinates of k are in the reciprocal axes of the conventional cell.", "The remaining notes are on the crystal's structure and ground state.", "The gap in r²SCAN is typically 20 to 30% too narrow, by our tests."], "values": {"electron_mass_mₑ": 0.57, "electron_masses_by_direction_mₑ": {"along b": 0.55, "at 20° from c": 0.56, "at 11° from [101]": 0.59}, "electron_density_of_states_mass_mₑ": 0.56, "effective_density_of_conduction_states_at_300_K_per_cm3": 1e+19, "conduction_bottom_at": "Γ", "distance_to_the_next_conduction_band_eV": 0.57, "hole_mass_mₑ": 17, "hole_masses_by_direction_mₑ": {"along c": 6.5, "along b": "over 50", "normal to the bc plane": "over 50"}, "hole_density_of_states_mass_mₑ": 14, "effective_density_of_valence_states_at_300_K_per_cm3": 1.3e+21, "valence_top_at": "near k = (0.5, 0.33, 0)", "distance_to_the_next_valence_band_eV": 0.0}, "structure": {"cell": {"a": 14.856, "b": 6.732, "c": 12.498, "beta": 104.34}, "sites": [["Cs", "4e", 0.0082, 0.2263, 0.1377], ["Cs", "4e", 0.3823, 0.1711, 0.2359], ["B", "4e", 0.2518, 0.6368, 0.9806], ["B", "4e", 0.2577, 0.5474, 0.3761], ["S", "4e", 0.1786, 0.2416, 0.4537], ["S", "4e", 0.1927, 0.6842, 0.1664], ["S", "4e", 0.4142, 0.7453, 0.458], ["O", "4e", 0.0912, 0.1889, 0.8859], ["O", "4e", 0.1001, 0.6584, 0.0973], ["O", "4e", 0.1855, 0.0222, 0.4248], ["O", "4e", 0.1923, 0.2314, 0.0705], ["O", "4e", 0.206, 0.5236, 0.2567], ["O", "4e", 0.2171, 0.6792, 0.4365], ["O", "4e", 0.2155, 0.6241, 0.7154], ["O", "4e", 0.2605, 0.164, 0.917], ["O", "4e", 0.2654, 0.6229, 0.1036], ["O", "4e", 0.344, 0.5865, 0.9613], ["O", "4e", 0.3556, 0.5939, 0.3761], ["O", "4e", 0.4457, 0.6571, 0.5654], ["O", "4e", 0.4823, 0.6755, 0.9063]], "relaxed_in": "r²SCAN", "starting_structure": "a calculated one from the Materials Project"}, "ground_state": {"method": "r²SCAN", "program": "dft", "energy_above_hull_meV_per_atom": 0, "magnetic_order": "none"}, "notes_on_the_results": {"notes": ["Holes, whose edge lies at a point near k = (0.5, 0.33, 0): 6.54 mₑ along c, 56 along b and 620 normal to the bc plane, with a harmonic mean of 17.4. Their density-of-states mass, with all bands and valleys, is 13.6 mₑ. At the edge's own wavevector, the next band lies 0.01 eV lower. Among the states within 0.1 eV of the edge, that vertical distance falls to zero."]}, "run_times": {"this_property": ["r²SCAN single point with band energies, 6 runs (80 atoms, 12 k-points): from 18 s (bands at 18 k-points) to 9.4 min (bands at 320 k-points) on 16 vCPUs, summing to 22 min.", "BoltzTraP2, band interpolation and Boltzmann transport (80 atoms, 26 bands, 193 irreducible k-points): 4 s on 4 vCPUs (Intel Xeon).", "Together these used 5.9 vCPU-hours."]}}